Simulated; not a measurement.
{"formula": "Rb3CuPd2F9", "space_group": "C2/m", "property": "refractive index and optical absorption", "method": {"name": "r²SCAN by independent particles, moved to HSE06's gap, without excitons, local fields, phonons or spin–orbit coupling", "program": "dft", "known_error": "We have no test on magnets, and in our tests on 54 other crystals with direct gaps over 1.2 eV, it missed the refractive index measured below the gap by 3% on average."}, "notes": ["The onsets share the error of HSE06's gap. In our tests on 44 magnetic insulators of 3d metals, HSE06 missed the measured gap, mostly an edge of absorption, by 0.7 eV on average, and was usually too wide.", "The remaining notes are on the crystal's structure and ground state.", "r²SCAN can choose the wrong magnetic order, or give one to a crystal that really has none."], "caution": "Some of these results are doubtful; see the notes after them.", "structure": {"cell": {"a": 10.523, "b": 5.896, "c": 7.344, "beta": 92.24}, "sites": [["Rb", "2a", 0, 0, 0], ["Rb", "4i", 0.3313, 0, 0.667], ["Cu", "2c", 0, 0, 0.5], ["Pd", "4i", 0.3367, 0, 0.1748], ["F", "2b", 0, 0.5, 0], ["F", "4e", 0.25, 0.25, 0], ["F", "4i", 0.1732, 0, 0.3354], ["F", "8j", 0.0748, 0.2329, 0.6553]], "relaxed_in": "r²SCAN", "starting_structure": "a calculated one from the Alexandria database"}, "values": {"refractive_index_at_long_wavelengths": 1.83, "electronic_permittivity": 3.35, "refractive_index_at_589_nm": 1.94, "refractive_index_at_589_nm_by_polarisation": {"at 32° from a": 1.89, "along b": 1.96, "at 35° from c": 1.97}, "birefringence_at_long_wavelengths": 0.073, "birefringence_at_589_nm": 0.082, "abbe_number": 8.6, "onset_of_direct_absorption_at_1_per_μm_eV": 3.14, "onset_above_band_gap_eV": 0.01, "onset_of_direct_absorption_at_10_per_μm_eV": 3.41, "direct_absorption_at_589_nm_per_μm": 0, "efficiency_of_an_ideal_solar_cell_0.5_μm_thick_by_direct_absorption_percent": 3.1}, "ground_state": {"method": "r²SCAN", "program": "dft", "energy_above_hull_meV_per_atom": 12, "magnetic_order": "antiferromagnetic"}, "notes_on_the_results": {"notes": ["Every transition is moved up by 2.15 eV, which makes the least direct gap 3.13 eV, as in HSE06. That is also its band gap.", "The transition across r²SCAN's least direct gap is weak: its Kane energy 2|p|²/m is 0.19 eV, as a mean over polarisations. No transition at that point up to 3.0 eV higher has a mean Kane energy of 1 eV.", "Some polarisation reaches 1 per μm at 3.13 eV, and at 3.40 eV all of them do, a spread of 0.27 eV. The first polarisation lies at 28° from c and the last at 19° from a, 83° apart.", "Up to 10 eV, the mean ε₂, smoothed by 0.1 eV, has 5 peaks, of which the lowest in energy and the most prominent are 5.7 at 3.8 eV, 4.6 at 4.4 eV, 0.99 at 8.2 eV and 0.98 at 8.9 eV.", "Sunlight (AM1.5G) offers 1.2 mA/cm² above the band gap of 3.13 eV, of which a film 500 nm thick on a mirror, with no reflection at its front, absorbs 1.2. With only the radiative loss of a perfect absorber with that gap, a film's efficiency would be 3.1%. That is as uncertain as the absorption near the edge.", "The shift exceeds the gap that it corrects, so the strength of the absorption near the edge is uncertain. Where that absorption is strong, the index is uncertain too, even at long wavelengths. In a magnet one shift for all transitions is crude, and those within an ion's own shell, which colour many such crystals, are missing.", "The remaining notes are on the crystal's structure and ground state.", "The crystal's relaxation began in space group P-3m1 with 15 atoms in the primitive cell, and didn't keep that symmetry.", "The pattern of the opposed spins is in doubt, since the order that was lowest in rougher runs seems to lack a change of structure by which the ground state gained.", "Without a U, the gap in r²SCAN of a compound with moments on an open d shell can be several times too narrow."]}, "run_times": {"this_property": ["HSE06 single point with band energies (30 atoms, 18 k-points, bands at 7 k-points, spin-polarised): 59 s on 16 vCPUs (Intel Xeon).", "r²SCAN single point with independent-particle optics (30 atoms, 90 k-points, 45-point k-mesh for the optics, 260 bands, k·p interpolation between the k-points, spin-polarised): 4.6 min on 16 vCPUs (Intel Xeon).", "r²SCAN single point with independent-particle optics (30 atoms, 90 k-points, 1 k-point for the optics, 60 empty bands, spin-polarised): 2.1 min on 16 vCPUs (Intel Xeon).", "Together these used 2.0 vCPU-hours."]}}